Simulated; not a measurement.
{"formula": "Ag2ZnSnTeS3", "space_group": "Cm", "property": "relaxed structure and formation energy", "method": {"name": "r²SCAN+rVV10", "program": "dft", "known_error": "On compounds with a large volume per atom in our tests, it missed measured formation enthalpies by 0.06 eV per atom and volumes by 1.7% on average. Its competing phases and elements may have used any of our builds. Put on one zero, their energies agreed within 0.13 meV per atom in nine of ten, but about one magnetic run in fifty ended in another state."}, "notes": ["A learned potential took the relaxation's first steps, and DFT finished it. No distortion of lower symmetry was looked for, except any that an order of spins or orbitals brings, so the crystal may be unstable against one.", "The values with spin–orbit coupling rest on a further run, with no atom moved. All the others leave it out.", "The hull is built from a list of measured and predicted phases of these elements, in the same method. Most of those were relaxed by a learned potential and then loosely by DFT, which in a few left the potential's cell as it was.", "In our tests the cohesive energies of 22 transition metals missed by 0.4 eV per atom on average, and a compound carries its elements' errors in proportion.", "A label such as S1 counts that element's sites, in the structure's order.", "The formation energy is relative to fcc Ag, hcp Zn, grey Sn, trigonal Te and orthorhombic S₈.", "Our list of phases has no other structure of this formula, so none was compared.", "r²SCAN+rVV10 puts Cu's and Ag's filled d levels too high, so such a compound's gap is typically 0.6 to 1.1 eV too narrow, and can close."], "caution": "Some of these results are doubtful; see the notes after them.", "values": {"formation_energy_eV_per_atom": -0.39, "energy_above_hull_meV_per_atom": 80, "cohesive_energy_eV_per_atom": 3.29, "band_gap_eV": 0.33, "gap_is_direct": true, "least_direct_gap_eV": 0.33, "density_g_per_cm3": 5.3, "volume_Å3_per_atom": 24.41, "magnetic_order": "none", "formation_energy_with_spin_orbit_eV_per_atom": -0.386, "band_gap_with_spin_orbit_eV": 0.32, "least_direct_gap_with_spin_orbit_eV": 0.32, "dimensions_of_bonding": 3, "is_polar": true, "nearest_neighbours_Å": {"Zn–S": 2.33, "Sn–S": 2.42, "Ag–S": 2.53, "Zn–Te": 2.65}, "neighbours": {"Ag": "3 S (2 at 2.53 and 1 at 2.55 Å), 1 Te at 2.81 Å and 1 Ag at 3.19 Å [AgS₃Te, with angles of 94 to 123°]", "Zn": "3 S (1 at 2.33 and 2 at 2.35 Å) and 1 Te at 2.65 Å [ZnS₃Te tetrahedron, angles 103 to 112°]", "Sn": "3 S (1 at 2.42 and 2 at 2.45 Å) and 1 Te at 2.73 Å [SnS₃Te tetrahedron]", "Te": "1 Zn at 2.65 Å, 1 Sn at 2.73 Å and 2 Ag at 2.81 Å", "S1": "1 Zn at 2.33 Å, 1 Sn at 2.42 Å and 2 Ag at 2.53 Å", "S2": "1 Zn at 2.35 Å, 1 Sn at 2.45 Å and 2 Ag at 2.53 and 2.55 Å"}, "shortest_distances_of_other_pairs_Å": {"Ag–Zn": 3.89, "Zn–Sn": 3.89, "Ag–Sn": 3.92}, "lowest_mixture_of_other_formulas": [{"formula": "Ag2Te", "space_group": "P2_1/c", "share_of_atoms": 0.375, "formation_energy_eV_per_atom": -0.081, "structure_is_from": "the Materials Project"}, {"formula": "SnS2", "space_group": "P-3m1", "share_of_atoms": 0.375, "formation_energy_eV_per_atom": -0.521, "structure_is_from": "the Materials Project"}, {"formula": "ZnS", "space_group": "F-43m", "share_of_atoms": 0.25, "formation_energy_eV_per_atom": -0.973, "structure_is_from": "the Materials Project"}], "energy_above_that_mixture_meV_per_atom": 80}, "structure": {"cell": {"a": 8.11, "b": 7.781, "c": 7.404, "beta": 123.28}, "sites": [["Ag", "4b", 0, 0.2048, 0], ["Zn", "2a", 0.4929, 0, 0.458], ["Sn", "2a", 0.9841, 0, 0.4739], ["Te", "2a", 0.3864, 0, 0.7382], ["S", "2a", 0.8362, 0, 0.6823], ["S", "4b", 0.372, 0.2468, 0.2395]], "relaxed_in": "r²SCAN+rVV10", "before_relaxation": {"source": "a calculated one from the Open Quantum Materials Database", "space_group": "Cm", "cell": {"a": 8.303, "b": 7.987, "c": 7.434, "beta": 123.93}, "sites": [["Ag", "4b", 0, 0.2176, 0], ["Zn", "2a", 0.4962, 0, 0.4578], ["Sn", "2a", 0.9806, 0, 0.4732], ["Te", "2a", 0.383, 0, 0.7334], ["S", "2a", 0.8405, 0, 0.6901], ["S", "4b", 0.3708, 0.2472, 0.2383]]}}, "notes_on_the_results": {"notes": ["With a gap as narrow as this crystal's, r²SCAN+rVV10 can put the wrong valley lowest, as it does in Ge.", "Through its 1 Te and 3 S, Ag shares corners with 4 Ag (Ag–S/Te–Ag 78 to 109°), 4 Zn and 4 Sn. Through its 1 Te and 3 S, Zn shares corners with 8 Ag and 4 Sn. Through its 1 Te and 3 S, Sn shares corners with 8 Ag and 4 Zn.", "No moments survive from a start with parallel spins.", "The band gap is direct, at Γ.", "Spin–orbit coupling changes the gap by at most a third, and on average narrows the direct gaps by under a third of the least one, so the bands are taken not to be inverted by it."]}, "run_times": {"relaxation_and_ground_state": ["The learned potential PET-MAD, first guess at the structure, which DFT may not use (8 atoms): 14 s on 4 vCPUs (AMD EPYC).", "r²SCAN+rVV10 single point, 5 runs (8 atoms): from 10 s (60 k-points, light settings) to 20 s (180 k-points) on 4 vCPUs (AMD EPYC), summing to 73 s.", "r²SCAN+rVV10 single point (8 atoms, 256 k-points): 8 s on 16 vCPUs (AMD EPYC).", "r²SCAN+rVV10 relaxation (8 atoms, 100 k-points, 6 steps): 11 s on 16 vCPUs (AMD EPYC).", "r²SCAN+rVV10 single point with band energies (8 atoms, 128 k-points, bands at 172 k-points): 15 s on 16 vCPUs (AMD EPYC).", "r²SCAN+rVV10 single point with band energies (8 atoms, 128 k-points, bands at 15 k-points): 20 s on 4 vCPUs (AMD EPYC).", "r²SCAN+rVV10+SOC single point with band energies, 2 runs (8 atoms, 60 k-points): 12 s (bands at 10 k-points) and 15 s (with a search for the band edges over many further k-points) on 16 vCPUs (AMD EPYC).", "Together these used 23 vCPU-minutes."]}}